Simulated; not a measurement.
{"formula": "La2O2Se", "space_group": "P6_3/mmc", "property": "lattice thermal conductivity", "of": {"temperature_K": 600}, "method": {"name": "the phonons' Boltzmann equation with three-phonon, four-phonon and isotope scattering, and wave-like tunnelling between branches, on forces from r²SCAN", "program": "Our DFT code, phono3py 4.13 and FourPhonon 1.3, with our own scripts for the force constants", "known_error": "In our test of r²SCAN near 300 K on 44 crystals that are bonded in three dimensions, it lay typically 13% above single crystals' measured values and 50% above polycrystals', and one in ten was off by a factor of 2."}, "notes": ["The crystal is taken as perfectly ordered, and any mixing of its elements on one kind of site, as in a solid solution, would usually lower the conductivity, and greatly if their masses differ widely.", "The conductivity is a mean over directions, for the perfect lattice as it is at 0 K, whether or not that survives to this temperature.", "The force constants were fitted to the forces in 68 randomly displaced supercells, with Born charges found by perturbation theory in our DFT code with r²SCAN.", "The strongest bonds set the cubic forces' share, which says little of a loosely held atom.", "The carriers' medians are weighted by the heat that each mode carries, and that of the free path needn't be the product of the other two. These medians follow whichever modes still carry the heat, so more scattering can raise them.", "Branches are counted from the lowest at each wavevector.", "The phonons' mesh has 1,125 wavevectors, and a listed mode's share of the heat is that of all its equivalent wavevectors together. The modes nearest Γ also stand for the longer waves that the mesh misses, so their shares, and those of the lowest frequencies, depend on the mesh.", "Tunnelling between branches is in the conductivity, and is left out of the shares of the heat and of the medians.", "Wavevectors q are in the reciprocal axes of the conventional cell.", "The remaining notes are on the crystal's structure and ground state.", "The gap in r²SCAN is typically 20 to 30% too narrow, by our tests."], "caution": "Some of these results are doubtful; see the notes after them.", "values": {"conductivity_W_per_m_K": 4.2, "conductivity_by_axis_W_per_m_K": {"a": 4.7, "b": 4.7, "c": 3.3}, "isotopically_pure_conductivity_W_per_m_K": 4.3, "conductivity_in_100_nm_grains_W_per_m_K": 3.2, "conductivity_by_axis_within_one_100_nm_grain_W_per_m_K": {"a": 3.6, "b": 3.6, "c": 2.4}, "frequency_below_which_heat_is_carried_in_100_nm_grains_cm-1": {"50%": 79, "90%": 133}, "percent_of_heat_by_the_lowest_three_branches_in_100_nm_grains": 50, "lattice_thermal_diffusivity_mm2_per_s": 2.2, "isochoric_heat_capacity_MJ_per_m3_K": 1.92, "heat_carriers": {"median_free_path_nm": 18, "median_speed_km_per_s": 2.5, "median_lifetime_ps": 6.8, "percent_of_heat_capacity_that_carries_half_the_heat": 2.2}, "frequency_below_which_heat_is_carried_cm-1": {"50%": 70, "90%": 124}, "percent_of_heat_by_frequency_cm-1": {"0 to 20": 5, "20 to 40": 23, "40 to 60": 16, "60 to 80": 17, "80 to 100": 19, "100 to 120": 9, "120 to 140": 4, "140 to 160": 2, "over 160": 5}, "percent_of_heat_by_branch": {"1": 23, "2": 17, "3": 18, "4": 10, "5": 10, "6": 5, "7 to 30": 18}, "modes_that_carry_the_most_heat": [{"branch": 3, "at": "q = (1/15, 0, 0)", "equivalent_wavevectors": 6, "frequency_cm-1": 31, "speed_km_per_s": 4.9, "lifetime_ps": 39, "percent_of_heat": 4.8}, {"branch": 2, "at": "q = (1/15, 0, 1/5)", "equivalent_wavevectors": 12, "frequency_cm-1": 22, "speed_km_per_s": 2.8, "lifetime_ps": 56, "percent_of_heat": 3.7}, {"branch": 1, "at": "q = (1/15, 0, 0)", "equivalent_wavevectors": 6, "frequency_cm-1": 16, "speed_km_per_s": 2.5, "lifetime_ps": 110, "percent_of_heat": 3.5}, {"branch": 3, "at": "q = (1/15, 0, 1/5)", "equivalent_wavevectors": 12, "frequency_cm-1": 40, "speed_km_per_s": 5.0, "lifetime_ps": 14, "percent_of_heat": 2.8}, {"branch": 3, "at": "q = (0, 0, 1/5)", "equivalent_wavevectors": 2, "frequency_cm-1": 24, "speed_km_per_s": 5.3, "lifetime_ps": 62, "percent_of_heat": 2.2}, {"branch": 1, "at": "q = (1/15, 0, 1/5)", "equivalent_wavevectors": 12, "frequency_cm-1": 21, "speed_km_per_s": 2.6, "lifetime_ps": 29, "percent_of_heat": 1.7}, {"branch": 5, "at": "q = (2/15, 1/15, 1/5)", "equivalent_wavevectors": 24, "frequency_cm-1": 82, "speed_km_per_s": 4.0, "lifetime_ps": 7.1, "percent_of_heat": 1.3}, {"branch": 5, "at": "q = (1/15, 0, 2/5)", "equivalent_wavevectors": 12, "frequency_cm-1": 57, "speed_km_per_s": 4.8, "lifetime_ps": 8.8, "percent_of_heat": 1.3}], "heat_capacity_weighted_anharmonic_linewidth_percent_of_frequency": 3.9, "cubic_forces_at_classical_thermal_displacements_percent_of_harmonic": 21, "four_phonon_percent_of_heat_carrying_phonons_scattering": 9, "tunnelling_percent_of_conductivity": 5}, "structure": {"cell": {"a": 4.08, "c": 14.51}, "sites": [["La", "4f", "1/3", "2/3", 0.1049], ["O", "4f", "1/3", "2/3", 0.5616], ["Se", "2b", 0, 0, 0.25]], "relaxed_in": "r²SCAN", "starting_structure": "a calculated one from the Alexandria database"}, "ground_state": {"method": "r²SCAN", "program": "our DFT code", "energy_above_hull_meV_per_atom": 18, "magnetic_order": "none"}, "repeats": [{"of": "the phonons' Boltzmann equation", "report": ["Lattice thermal conductivity at 600 K: 4.18 W/(m K), as a mean over directions. phono3py solved the phonons' Boltzmann equation with three-phonon and isotope scattering, and FourPhonon's rates of four-phonon scattering. The force constants were fitted to the forces of VASP's r²SCAN in 68 randomly displaced supercells, with Born charges found by perturbation theory in our DFT code with r²SCAN. VASP repeated the displaced supercells, on our DFT code's structure, and its restoring forces differ by 0.8%. The whole fit was made again, to its forces alone.", "It is 4.65 in the plane of a and b, and 3.23 along c.", "The heat capacity is 1.92 MJ/(m³ K). In displacements as large as classical thermal motion's, the cubic forces are 21% of the harmonic ones. The strongest bonds set that figure, which says little of a loosely held atom. Over all the modes, most of which carry little heat, the phonons' widths are on average 3.9% of their frequencies. Four-phonon collisions make 9% of the scattering of those that carry the heat.", "Half of the heat is carried by phonons below 69 cm⁻¹, and nine tenths below 123, in a spectrum that reaches 517. Half is carried by free paths of over 18 nm, in modes that hold 2.2% of the heat capacity. Half is carried by phonons that are faster than 2.5 km/s, and half by those that live longer than 6.7 ps. These medians follow whichever modes still carry the heat, so more scattering can raise them.", "It would be 12% higher without four-phonon scattering, 1% higher with one isotope of each element, and 2% lower by relaxation times, which treat every collision as resisting the flow. Tunnelling between modes gives 5% of it, or 0.20 W/(m K), which is left out of the shares of the heat above. Our own correction for the longest sound waves, which phono3py's mesh samples poorly, gives 8% of it. In grains of 100 nm, whose walls scatter every phonon, it is 3.16 W/(m K), or 76% as much. That includes 0.21 W/(m K) of tunnelling, which was calculated again with the walls' scattering added to the modes' widths. Tunnelling isn't calculated again for the mean values without four-phonon scattering and with one isotope of each element, but is held at 0.20 W/(m K).", "Any Born charges are our DFT code's, and the same programs solved the Boltzmann equation for both."], "run_times": {"this_calculation": ["phono3py and FourPhonon, phonon Boltzmann transport with three-phonon scattering and randomly sampled four-phonon processes, after a fit of force constants to given forces (10 atoms, 1,125 three-phonon q-points): 4.2 min on 16 vCPUs (AMD EPYC)."]}}], "notes_on_the_results": {"notes": ["The conductivity would be 12% higher without four-phonon scattering, and 2% lower in the relaxation-time approximation.", "Our own correction for the longest sound waves, which phono3py's mesh samples poorly, gives 8% of the conductivity.", "The grains' walls are taken to scatter every phonon. The conductivity in grains includes 0.21 W/(m K) of tunnelling, which was calculated again with the walls' scattering added to the modes' widths. The values by axis within one grain include tunnelling.", "Tunnelling isn't calculated again for the mean values without four-phonon scattering and with one isotope of each element, but is held at 0.20 W/(m K).", "By the fitted force constants, the lowest optical mode at Γ is 54 cm⁻¹, moving the atoms mostly perpendicular to c, with 92% of its kinetic energy on La; and the lowest mode of the waves that double the cell, at A, is 33 cm⁻¹, moving the atoms mostly perpendicular to c, with 75% of its kinetic energy on La and 17% on Se. Under 40 cm⁻¹ the fit can be off by tens of cm⁻¹, and can hide a weak instability. A mode can be low because its atoms are heavy, so these shares needn't show which atom is held most loosely.", "A separate calculation of its harmonic spectrum, by frozen waves, found no imaginary mode at its own wavevectors.", "The remaining notes are on the crystal's structure and ground state.", "The crystal lies 18 meV per atom above another structure of this formula, a measured one (COD 2310832) in space group P-3m1."]}, "run_times": {"this_property": ["Our DFT code, r²SCAN single point, 68 runs: from 8 s (30 atoms, 4 k-points) to 43 s (50 atoms, 4 k-points) on 4 vCPUs, summing to 21 min.", "Our DFT code, r²SCAN single point, 4 runs: from 17 s (30 atoms, 18 k-points) to 27 s (50 atoms, 10 k-points) on 16 vCPUs (Intel Xeon), summing to 84 s.", "Our DFT code, r²SCAN DFPT permittivity and Born charges with their ground state (10 atoms, 98 k-points, further k-points of its own for the field's response): 10 s on 16 vCPUs (Intel Xeon).", "phono3py and FourPhonon, phonon Boltzmann transport with three-phonon scattering and randomly sampled four-phonon processes, after a fit of force constants to given forces (10 atoms, 1,125 three-phonon q-points): 4.0 min on 16 vCPUs (AMD EPYC)."]}}